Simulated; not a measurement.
{"formula": "Bi2Sn3S6", "space_group": "C2/m", "property": "refractive index and optical absorption", "method": {"name": "r²SCAN+rVV10 by independent particles, moved to HSE06's gap, without excitons, local fields, phonons or spin–orbit coupling", "program": "dft", "known_error": "In our test on PbTe, whose gap spin–orbit coupling nearly closes, this method falsely made it a solar cell of 28% efficiency."}, "notes": ["If p, d or f levels of Bi form a band edge, spin–orbit coupling mixes them, which can brighten a weak or forbidden transition, though not one that parity forbids, and can shrink the spread between polarisations.", "The onsets share the error of HSE06's gap. In our tests on 56 compounds of Tl, Pb or Bi, HSE06 without spin–orbit coupling missed the measured gap by 0.5 eV on average, and was usually too wide.", "Coordinates of k are in the reciprocal axes of the conventional cell.", "The remaining notes are on the crystal's structure and ground state.", "The ground state's two gaps alone don't show whether spin–orbit coupling has inverted the bands.", "Without spin–orbit coupling, the gap in r²SCAN+rVV10 of a compound of Pb, Bi or Po can be far wider than the real one, as it is in PbTe and Bi₂Te₃.", "With spin–orbit coupling a gap in r²SCAN+rVV10 is usually too narrow, unless the bands are inverted, so it needn't be nearer the real one than the gap without."], "caution": "Some of these results are doubtful; see the notes after them.", "structure": {"cell": {"a": 13.348, "b": 4.039, "c": 20.783, "beta": 91.71}, "sites": [["Bi", "4i", 0.0964, 0, 0.132], ["Bi", "4i", 0.3565, 0, 0.4507], ["Sn", "4i", 0.0732, 0, 0.3689], ["Sn", "4i", 0.1894, 0, 0.7622], ["Sn", "4i", 0.3648, 0, 0.0487], ["S", "2a", 0, 0, 0], ["S", "2c", 0, 0, 0.5], ["S", "4i", 0.1753, 0, 0.2512], ["S", "4i", 0.252, 0, 0.8892], ["S", "4i", 0.271, 0, 0.5854], ["S", "4i", 0.4451, 0, 0.337], ["S", "4i", 0.4633, 0, 0.1592]], "relaxed_in": "r²SCAN+rVV10", "starting_structure": "a guess, made by putting other elements into another crystal's structure, and relaxing or resizing it with learned potentials"}, "values": {"refractive_index_at_long_wavelengths": 3.92, "electronic_permittivity": 15.4, "refractive_index_at_589_nm": 4.45, "refractive_index_at_589_nm_by_polarisation": {"at 8° from c": 3.84, "nearly perpendicular to the bc plane": 4.62, "along b": 4.84}, "birefringence_at_long_wavelengths": 0.461, "birefringence_at_589_nm": 1.001, "abbe_number": null, "onset_of_direct_absorption_at_1_per_μm_eV": 0.87, "onset_above_band_gap_eV": 0.41, "onset_of_direct_absorption_at_10_per_μm_eV": 1.55, "direct_absorption_at_589_nm_per_μm": 28, "efficiency_of_an_ideal_solar_cell_0.5_μm_thick_by_direct_absorption_percent": 10.9}, "ground_state": {"method": "r²SCAN+rVV10", "program": "dft", "energy_above_hull_meV_per_atom": 43, "magnetic_order": "none"}, "notes_on_the_results": {"notes": ["Spin–orbit coupling takes much of HSE06's gap, so this spectrum, which lacks it, may be far from the real one.", "Every transition is moved up by 0.23 eV, which makes the least direct gap 0.47 eV, as in HSE06. That is also its band gap.", "The transition across r²SCAN+rVV10's least direct gap, at the zone-boundary point k = (1, 0, 0), is weak: its Kane energy 2|p|²/m is 0.23 eV, as a mean over polarisations. The first transition at that point whose mean Kane energy is 1 eV or more lies 0.11 eV higher.", "Direct absorption that is under 1 per μm, but can still matter in a thick piece, begins at the least direct gap of 0.47 eV.", "Some polarisation reaches 1 per μm at 0.60 eV, and at 1.12 eV all of them do, a spread of 0.53 eV. The first polarisation lies at 3° from a and the last at 5° from c, 80° apart. In between, the strongest absorption falls back to 0.97 per μm, at 0.84 eV.", "Up to 7 eV, the mean ε₂, smoothed, has a peak of 22 at 3.5 eV.", "Light of 589 nm lies above the direct gap, so the index there is the real part of a complex one, which we haven't tested and which can change fast with the wavelength. The mean index rises by 0.0351 from 656 to 486 nm, for an Abbe number of 98.0, which doesn't count, since the crystal absorbs at or near those wavelengths.", "Sunlight (AM1.5G) offers 66.8 mA/cm² above the band gap of 0.47 eV, of which a film 500 nm thick on a mirror, with no reflection at its front, absorbs 56.8. With only the radiative loss of a perfect absorber with that gap, a film's efficiency would be 10.9%.", "Spin–orbit coupling, which is left out, leaves little or no band gap, and may move the onsets too. A solar cell's efficiency could be far from this one."]}, "run_times": {"this_property": ["HSE06 single point with band energies, 2 runs (22 atoms, 20 k-points): 76 s (bands at 5 k-points) and 79 s (bands at 4 k-points) on 32 vCPUs (AMD EPYC).", "r²SCAN+rVV10 single point with independent-particle optics, 2 runs (22 atoms, 80 k-points): 32 s (1 k-point for the optics, 28 empty bands) and 24 min (102 empty bands) on 16 vCPUs (AMD EPYC).", "Together these used 7.9 vCPU-hours."]}}